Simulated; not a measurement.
{"formula": "TlCeCoF6", "space_group": "P-31c", "property": "effective masses", "method": {"name": "r²SCAN+U without spin–orbit coupling or phonons, as the bare bands' conductivity masses, averaged over each edge's carriers at 300 K", "program": "The DFT code and BoltzTraP2 26.3.1"}, "notes": ["A carrier's mass is the harmonic mean over directions.", "The distance to the next band is the least at one k-point, among the states within 0.1 eV of the edge.", "A density-of-states mass is that of one band with both spins which would hold as many carriers.", "Spin–orbit coupling on its heavy atoms can change the masses markedly.", "The moments are held in their order, which a real crystal may have lost at 300 K. Another order, even of nearly the same energy, can halve or double a heavy mass.", "Values are capped at 50 mₑ. A heavier mass is only rough, and the interpolation's noise can make it far too light.", "These masses can depend strongly on the U, and with the same U two codes differed by a quarter in one of our tests. Real carriers in such a crystal may hop as small polarons, which are left out.", "The remaining notes are on the crystal's structure and ground state.", "In our tests on five chlorides and bromides, the gap in r²SCAN with a U was up to 1.5 eV too narrow. We have tested no fluoride, whose gap may be several eV too narrow.", "r²SCAN+U can choose the wrong magnetic order, or give one to a crystal that really has none."], "caution": "Some of these results are doubtful; see the notes after them.", "values": {"electron_mass_mₑ": "over 50", "electron_masses_by_direction_mₑ": {"in the ab plane": "over 50", "along c": "over 50"}, "electron_density_of_states_mass_mₑ": 25, "effective_density_of_conduction_states_at_300_K_per_cm3": 3.2e+21, "conduction_bottom_at": "M", "distance_to_the_next_conduction_band_of_its_spin_eV": 0.0, "distance_to_the_conduction_bottom_of_the_other_spin_eV": 0.13, "hole_mass_mₑ": "over 50", "hole_masses_by_direction_mₑ": {"in the ab plane": "over 50", "along c": "over 50"}, "hole_density_of_states_mass_mₑ": 34, "effective_density_of_valence_states_at_300_K_per_cm3": 5.1e+21, "valence_top_at": "M", "distance_to_the_next_valence_band_of_its_spin_eV": 0.0, "distance_to_the_valence_top_of_the_other_spin_eV": 1.84}, "structure": {"cell": {"a": 5.938, "c": 11.232}, "sites": [["Tl", "2b", 0, 0, 0], ["Ce", "2c", "1/3", "2/3", 0.25], ["Co", "2d", "2/3", "1/3", 0.25], ["F", "12i", 0.0322, 0.3875, 0.6506]], "relaxed_in": "r²SCAN+U (U = 1 eV on Ce and 2.3 eV on Co)", "starting_structure": "a calculated one from the Alexandria database"}, "ground_state": {"method": "r²SCAN+U", "program": "dft", "energy_above_hull_meV_per_atom": 138, "magnetic_order": "ferromagnetic", "kind_of_order_is_decided_in_this_method": false}, "notes_on_the_results": {"notes": ["Electrons, whose edge lies at M: 190 mₑ in the ab plane and 600 along c, with a harmonic mean of 240. Their density-of-states mass, that of one band with both spins which would hold as many carriers as all their valleys do, is 25.3 mₑ. At the edge's own wavevector, the next band of its spin lies 0.02 eV higher. Among the states within 0.1 eV of the edge, that vertical distance falls to zero. The other spin's edge lies about 0.13 eV higher.", "Holes, whose edge lies at M: 1400 mₑ in the ab plane and 15000 along c, with a harmonic mean of 2000. Their density-of-states mass, that of one band with both spins which would hold as many carriers as all their valleys do, is 34.5 mₑ. Two bands of one spin meet at the edge, to within 5 meV. The other spin's edge lies about 1.84 eV lower.", "The gap of these bands, 2.15 eV, is well under HSE06's, 4.11, but HSE06 can overstate the gaps of such compounds, so either may be the nearer.", "The conduction band may be cerium's 4f, which r²SCAN misplaces.", "The remaining notes are on the crystal's structure and ground state.", "The magnetic order is undecided, since the lowest states are too close to rank with confidence."], "on_the_method": {"known_error": "We have no test on magnets or on bands as narrow as its electrons' and holes', whose masses depend strongly on the functional and the U, and whose real carriers often hop as small polarons."}}, "run_times": {"this_property": ["r²SCAN+U single point with band energies, 5 runs (18 atoms, 150 k-points, spin-polarised): from 44 s (bands at 1 k-point) to 2.5 min (bands at 320 k-points) on 16 vCPUs (Intel Xeon), summing to 7.0 min.", "BoltzTraP2, band interpolation and Boltzmann transport (18 atoms, 10 bands, 28 irreducible k-points): 4 s on 4 vCPUs (Intel Xeon).", "Together these used 1.9 vCPU-hours."]}}